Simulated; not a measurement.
{"material": "amorphous Si₇₅Zr₂₅ oxynitride with 56% N", "family": "silicate glasses and oxynitrides", "design": {"base": "Si", "second": "Zr", "second_percent": 25, "third": null, "third_percent": 0, "fourth": null, "fourth_percent": 0, "nitrogen": 56}, "nominal_atomic_percent": {"N": 34.15, "O": 26.83, "Si": 29.27, "Zr": 9.76}, "method": "The learned potential PET-MAD-S 1.6 cooled 6 melts of about 100 atoms (starting temperature 3700 to 4300 K) at 81 to 96 K/ps, with its pressure corrected to DFT's, to 45% of their starting temperature, and then to 300 K in a few ps. r²SCAN+rVV10 then relaxed each glass's atoms and volume at 0 K. Springs kept the hot anions from pairing. So fast a quench leaves more disorder than a real glass has, and the composition may really crystallise or unmix. VASP then calculated the cells in r²SCAN+rVV10 at one k-point, without spin. A cell counts as relaxed if no force is over 0.15 eV/Å. A learned potential proposes how the ions follow a strain or a field, and directions in which it slides are pinned. That can leave one cell's modulus a fifth too high. The moduli are Voigt's averages, an upper bound. Neighbours are counted within 1.32 times the cation's usual distance to its three nearest anions, and their means are over the cations. The mean bond length averages each kind of bond's median. The formation energy is from the elements' crystals and molecules, whose runs had their own cutoff and k-meshes, with no correction. The electrons' responses are plain r²SCAN's. The spectrum is of independent electrons on a finer mesh, with the empty bands raised by HSE06's shift. Tauc's line is fitted where α is 30,000 to 200,000 per cm, and no gap is given where it ends well below the cells' lowest transitions. The index is at 633 nm, from ε∞ in a finite field, with that spectrum's dispersion.", "check_against_measurements": {"summary": "Against measurements on dense films and bulk glasses of oxides and oxynitrides, this method's mean error, and its root-mean-square error in a change, were: density 1% low and 5% (45 cases); Young's modulus 18% low and 21% (29 cases); index 1% high and 3% (34 cases); dielectric constant κ 3% low and 37% (76 cases); Tauc gap 13% low and 23% (31 cases, and 1 with no value). Over amorphous materials of all sorts, they were 1% high and 2% for 50 bond lengths, and 1% high and 13% for 53 coordination numbers. No formation energy or thermal conductivity was compared.", "properties": {"density": {"bar": "met", "least_change_taken_as_resolved": "12%"}, "Young's modulus": {"bar": "missed, with an error in a change of 21% (23% among films), against a bar of 11% and 64% for predicting no change", "least_change_taken_as_resolved": "26%"}, "refractive index": {"bar": "missed, with an error in a change of 4.1% among films, against a bar of 3.5% and 19% for predicting no change", "least_change_taken_as_resolved": "7%"}, "dielectric constant κ": {"bar": "missed, with an error in a change of 37% (45% among films), against a bar of 15% and 90% for predicting no change", "least_change_taken_as_resolved": "45%"}, "Tauc gap": {"bar": "missed, with an error in a change of 23%, against a bar of 9% and 39% for predicting no change", "least_change_taken_as_resolved": "26%"}, "mean bond length": {"bar": "missed, with an error in a change of 2.7% among films, against a bar of 2% and 22% for predicting no change", "least_change_taken_as_resolved": "4%"}, "mean coordination number": {"bar": "missed, with an error in a change of 13% (15% among films), against a bar of 10% and 69% for predicting no change", "least_change_taken_as_resolved": "17%"}}}, "density_g_per_cm3": {"mean": 3.528, "standard_error": 0.057, "cells": 6}, "youngs_modulus_gpa": {"mean": 150.445, "standard_error": 6.695, "cells": 6}, "refractive_index": {"mean": 1.998, "standard_error": 0.023, "cells": 4}, "static_dielectric_constant": {"mean": 9.956, "standard_error": 0.333, "cells": 4}, "tauc_gap_ev": {"mean": 3.876, "standard_error": 0.09, "cells": 4}, "mean_coordination": {"mean": 4.433, "standard_error": 0.028, "cells": 6}, "mean_bond_length_angstrom": {"mean": 1.851, "standard_error": 0.005, "cells": 6}, "formation_energy_ev_per_atom": {"mean": -1.989, "standard_error": 0.014, "cells": 6}, "reuss_lower_bound_on_youngs_modulus_gpa": 139.329, "neighbours": {"N": {"Si": {"number": 2.221, "median_distance_angstrom": 1.725}, "Zr": {"number": 0.917, "median_distance_angstrom": 2.163}}, "O": {"Si": {"number": 1.562, "median_distance_angstrom": 1.647}, "Zr": {"number": 0.894, "median_distance_angstrom": 2.197}}, "Si": {"N": {"number": 2.589, "median_distance_angstrom": 1.725}, "O": {"number": 1.429, "median_distance_angstrom": 1.647}}, "Zr": {"N": {"number": 3.224, "median_distance_angstrom": 2.163}, "O": {"number": 2.466, "median_distance_angstrom": 2.197}}}, "spectrum": {"note": "Near and below the gap it includes the defect states that so fast a quench leaves.", "photon_energy_ev": [2.9, 3.4, 3.9, 4.4, 4.9, 5.4, 5.9, 6.4, 6.9], "epsilon_2": [0.0, 0.006, 0.082, 0.303, 0.795, 1.454, 2.162, 2.352, 2.586]}, "notes_on_the_results": {"remarks": ["HSE06's highest filled and lowest empty levels at Γ, which may be a defect's, lie 4.03, 3.44, 3.30, 3.79 eV apart in the cells. It puts the six levels on each side of the gap 0.97 eV further apart, on average, than r²SCAN does.", "Tauc's line is fitted to the cells' mean r²SCAN spectrum of independent electrons, raised by that much, where α is 30,000 to 200,000 cm⁻¹. α first reaches 10,000 cm⁻¹ at 4.05 eV and 100,000 cm⁻¹ at 5.00 eV.", "The cells' own indices are 1.975, 2.049, 1.945, 2.022, and those cells' mean density is 3.496 g/cm³."]}, "run_times": ["melt and quench on the learned potential PET-MAD-S 1.6 (with VASP's single points, to correct its pressure), 6 runs (97 to 100 atoms): 6,926 to 7,332 s each on 4 vCPUs (AMD EPYC).", "r²SCAN+rVV10 relaxation in VASP, 6 runs (97 to 100 atoms): 286 to 641 s each on 16 vCPUs (AMD EPYC, Intel Xeon).", "r²SCAN response to a field in VASP, 4 runs (100 atoms): 1,578 to 2,002 s each on 16 vCPUs (AMD EPYC).", "r²SCAN+rVV10 force constants in VASP, 4 runs (100 atoms): 482 to 658 s each on 16 vCPUs (AMD EPYC).", "r²SCAN+rVV10 elastic constants in VASP, 6 runs (97 to 100 atoms): 551 to 1,162 s each on 16 vCPUs (AMD EPYC, Intel Xeon).", "HSE06 levels in VASP, 4 runs (100 atoms): 131 to 230 s each on 16 vCPUs (AMD EPYC, Intel Xeon).", "r²SCAN optical spectrum in VASP, 4 runs (100 atoms): 516 to 805 s each on 16 vCPUs (AMD EPYC, Intel Xeon)."]}